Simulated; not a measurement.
{"formula": "Rb3I2Cl", "space_group": "P-3m1", "property": "band gap", "method": {"name": "HSE06, without phonons or spin–orbit coupling, but for the values that name the coupling", "program": "dft"}, "notes": ["The change that spin–orbit coupling makes to the gap is from HSE06 made self-consistent with it."], "structure": {"cell": {"a": 4.974, "c": 12.221}, "sites": [["Rb", "1a", 0, 0, 0], ["Rb", "2d", "1/3", "2/3", 0.3603], ["I", "2d", "1/3", "2/3", 0.8196], ["Cl", "1b", 0, 0, 0.5]], "relaxed_in": "r²SCAN+rVV10", "starting_structure": "a calculated one from the Open Quantum Materials Database"}, "values": {"band_gap_eV": 4.9, "gap_type": "direct", "valence_top_at": "Γ", "conduction_bottom_at": "Γ", "least_direct_gap_eV": 4.9, "band_gap_with_spin_orbit_eV": 4.56, "least_direct_gap_with_spin_orbit_eV": 4.56}, "ground_state": {"method": "r²SCAN+rVV10", "program": "dft", "energy_above_hull_meV_per_atom": 13, "band_gap_eV": 4.36, "band_gap_with_spin_orbit_eV": 4.05, "magnetic_order": "none"}, "notes_on_the_results": {"on_the_method": {"known_error": "In our tests on ten ionic halides to which it gave 4 to 6 eV, HSE06 was 1.1 to 2.6 eV narrower than the measured band gap."}}, "run_times": {"this_property": ["HSE06 single point with band energies (6 atoms, 36 k-points, bands at 3 k-points): 9 s on 16 vCPUs (AMD EPYC).", "HSE06 single point (6 atoms, 36 k-points): 11 s on 16 vCPUs (Intel Xeon).", "HSE06+SOC single point (6 atoms, 36 k-points): 31 s on 16 vCPUs (AMD EPYC).", "Together these used 14 vCPU-minutes."]}}